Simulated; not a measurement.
{"material": "In(101) on Ti-ended Ti₂AlC(0001) (211 MAX structure)", "family": "metal films on ceramics with which they would react", "design": {"metal": "In(101)", "substrate": "Ti2AlC(0001):Ti"}, "interface": "In(101) on Ti-ended Ti₂AlC(0001) (211 MAX structure)", "metal_structure": "body-centred tetragonal", "model": "A clean film on a clean face, at 0 K. It is strained to a common cell with at least six of its atoms to a layer, and never to a smaller one or a multiple of that, even where the two lattices match, so it usually meets the face at many different sites. The work of adhesion is the work to part them, or twice the metal's surface energy if that is less. The contact angle follows from it by the Young–Dupré equation.", "method": "r²SCAN+rVV10 with PAW at 450 eV, in the DFT code. The learned potential PET-MAD searched for the face's reconstruction and the film's placing, and DFT relaxed the lowest that it found, with the ceramic's lower half held and the film's outer layers rigid. There is no dipole correction. Each material's crystal and surface energy, and an insulator's band edges, were calculated once beforehand, and aren't among this design's timed runs.", "check_against_measurements": {"summary": "This method failed its check. On 45 pairs that would react, changes in the work of adhesion were 1.3 J/m² from those of liquid drops, mostly read at second hand, where 0.45 was allowed and predicting none gives 0.94. Under half of the large changes had the right sign. The drops' works were divided by 0.78, for temperature. A real drop lies on the products of its reaction, while this film lies on the unreacted crystal. The angle was not scored, and the height and any barrier are unchecked.", "properties": {}}, "warnings": ["This face's ending names its highest atoms, or an ionic crystal's highest cation, which needn't make up its whole outer plane."], "caution": "Some of these results are doubtful; see the notes after them.", "work_of_adhesion_J_per_m2": 1.03, "work_to_part_J_per_m2": 3.1, "work_to_part_before_sides_relax_J_per_m2": 3.24, "work_to_part_by_PET_MAD_J_per_m2": 2.87, "given_back_as_sides_relax_J_per_m2": {"film": 0.13, "ceramic": 0.01}, "contact_angle_degrees": 0, "metal_surface_energy_J_per_m2": 0.52, "ceramic_surface_energy_mean_of_both_faces_J_per_m2": 2.33, "first_layer_above_highest_ceramic_atom_angstrom": 2.36, "first_layer_to_nearest_ceramic_atom": {"In–Al": {"least_angstrom": 7.1, "mean_angstrom": 7.15, "film_atoms": 10, "film_atoms_near_the_least": 10, "near_means_within_angstrom": 0.35}, "In–Ti": {"least_angstrom": 2.86, "mean_angstrom": 2.92, "film_atoms": 10, "film_atoms_near_the_least": 10, "near_means_within_angstrom": 0.35}, "In–C": {"least_angstrom": 3.51, "mean_angstrom": 3.76, "film_atoms": 10, "film_atoms_near_the_least": 7, "near_means_within_angstrom": 0.35}}, "in_the_top_angstrom_of_a_cell_of_the_bare_face": "1 Ti", "area_angstrom2": 96.6, "film_principal_strains": [0.0364, -0.0184], "angle_as_laid_between_film_shortest_in_plane_bond_and_face_shortest_repeat_degrees": 30.0, "k_mesh": [4, 2, 1], "crystals": ["Ti₂AlC is indexed in P63/mmc, with a = 3.049 Å, c = 13.687 Å, as DFT relaxed it. It started from the Materials Project's entry mp-12990, which PET-MAD relaxed first."], "structure_relaxed_by_PET_MAD": {"cell_angstrom": [[-3.049, -5.282, 0.0], [13.722, -7.923, 0.0], [0.0, 0.0, 32.831]], "elements": ["Al", "Al", "Al", "Al", "Al", "Al", "Al", "Al", "Al", "Al", "Al", "Al", "Ti", "Ti", "Ti", "Ti", "Ti", "Ti", "Ti", "Ti", "Ti", "Ti", "Ti", "Ti", "C", "C", "C", "C", "C", "C", "C", "C", "C", "C", "C", "C", "Ti", "Ti", "Ti", "Ti", "Ti", "Ti", "Ti", "Ti", "Ti", "Ti", "Ti", "Ti", "Al", "Al", "Al", "Al", "Al", "Al", "Al", "Al", "Al", "Al", "Al", "Al", "Ti", "Ti", "Ti", "Ti", "Ti", "Ti", "Ti", "Ti", "Ti", "Ti", "Ti", "Ti", "C", "C", "C", "C", "C", "C", "C", "C", "C", "C", "C", "C", "Ti", "Ti", "Ti", "Ti", "Ti", "Ti", "Ti", "Ti", "Ti", "Ti", "Ti", "Ti", "In", "In", "In", "In", "In", "In", "In", "In", "In", "In", "In", "In", "In", "In", "In", "In", "In", "In", "In", "In", "In", "In", "In", "In", "In", "In", "In", "In", "In", "In", "In", "In", "In", "In", "In", "In", "In", "In", "In", "In"], "positions_angstrom": [[6.098, -8.803, 5.5], [7.623, -6.162, 5.5], [4.574, -6.162, 5.5], [1.524, -6.162, 5.5], [6.098, -3.521, 5.5], [3.049, -3.521, 5.5], [-0.0, -3.521, 5.5], [10.673, -11.444, 5.5], [1.524, -0.88, 5.5], [12.197, -8.803, 5.5], [9.148, -8.803, 5.5], [10.673, -6.162, 5.5], [7.623, -9.683, 7.73], [9.148, -7.042, 7.73], [6.098, -7.042, 7.73], [3.049, -7.042, 7.73], [7.623, -4.402, 7.73], [4.574, -4.402, 7.73], [1.524, -4.402, 7.73], [-1.525, -4.402, 7.73], [3.049, -1.761, 7.73], [-0.001, -1.761, 7.73], [10.672, -9.683, 7.73], [12.197, -7.042, 7.73], [9.148, -10.564, 8.892], [10.673, -7.923, 8.892], [7.623, -7.923, 8.892], [4.574, -7.923, 8.892], [9.148, -5.282, 8.892], [6.098, -5.282, 8.892], [3.049, -5.282, 8.892], [-0.0, -5.282, 8.892], [4.574, -2.641, 8.892], [1.524, -2.641, 8.892], [12.197, -10.564, 8.892], [13.722, -7.923, 8.892], [6.099, -8.803, 10.03], [7.624, -6.162, 10.03], [4.574, -6.162, 10.03], [1.525, -6.162, 10.03], [6.099, -3.521, 10.03], [3.049, -3.521, 10.03], [0.0, -3.521, 10.03], [10.673, -11.444, 10.03], [1.525, -0.88, 10.03], [12.198, -8.803, 10.03], [9.148, -8.803, 10.03], [10.673, -6.162, 10.03], [7.617, -9.684, 12.294], [9.142, -7.042, 12.294], [6.087, -7.037, 12.305], [3.039, -7.038, 12.319], [7.611, -4.398, 12.305], [4.563, -4.398, 12.319], [1.528, -4.405, 12.321], [-1.515, -4.409, 12.306], [3.053, -1.764, 12.321], [0.011, -1.768, 12.306], [10.672, -9.687, 12.292], [12.197, -7.044, 12.292], [6.095, -8.811, 14.565], [7.624, -6.17, 14.568], [4.562, -6.163, 14.597], [1.524, -6.168, 14.62], [3.039, -8.805, 14.596], [3.048, -3.528, 14.62], [0.004, -3.534, 14.591], [10.673, -11.454, 14.553], [-1.518, -6.17, 14.592], [12.198, -8.813, 14.553], [9.142, -8.814, 14.556], [7.618, -11.45, 14.556], [9.145, -10.573, 15.698], [10.664, -7.933, 15.679], [7.629, -7.941, 15.697], [4.578, -7.937, 15.738], [9.158, -5.293, 15.702], [6.105, -5.292, 15.738], [3.047, -5.289, 15.783], [-0.009, -5.285, 15.77], [4.574, -2.649, 15.781], [1.518, -2.645, 15.765], [12.19, -10.57, 15.707], [13.712, -7.926, 15.713], [7.629, -9.694, 16.866], [9.152, -7.057, 16.872], [6.117, -7.062, 16.832], [3.067, -7.059, 16.911], [7.645, -4.423, 16.842], [4.59, -4.42, 16.912], [1.506, -4.4, 16.909], [-1.561, -4.391, 16.87], [3.038, -1.759, 16.908], [-0.019, -1.753, 16.848], [10.671, -9.691, 16.828], [12.175, -7.054, 16.824], [10.078, -11.151, 19.245], [7.812, -13.342, 19.261], [11.915, -13.942, 19.272], [10.269, -16.464, 19.277], [15.222, -14.084, 19.303], [13.699, -16.716, 19.306], [16.954, -16.851, 19.279], [15.465, -19.5, 19.265], [6.09, -10.542, 19.298], [18.222, -21.092, 19.257], [10.028, -9.401, 21.885], [7.01, -11.119, 22.041], [12.798, -10.844, 22.118], [9.662, -12.705, 21.863], [15.523, -12.459, 21.933], [12.458, -14.156, 22.125], [18.263, -14.11, 22.142], [15.202, -15.805, 21.953], [21.031, -15.707, 22.119], [17.99, -17.448, 21.997], [9.012, -10.784, 24.631], [6.116, -12.632, 24.631], [11.757, -12.368, 24.631], [8.86, -14.217, 24.631], [14.501, -13.952, 24.631], [11.604, -15.801, 24.631], [17.246, -15.537, 24.631], [14.349, -17.386, 24.631], [19.99, -17.122, 24.631], [17.093, -18.97, 24.631], [10.992, -10.524, 27.33], [8.095, -12.373, 27.33], [13.736, -12.109, 27.33], [10.839, -13.958, 27.33], [16.481, -13.694, 27.33], [13.584, -15.542, 27.33], [19.225, -15.278, 27.33], [16.328, -17.127, 27.33], [8.247, -8.94, 27.33], [19.073, -18.711, 27.33]]}, "structure_relaxed_by_DFT": {"cell_angstrom": [[-3.049, -5.282, 0.0], [13.722, -7.923, 0.0], [0.0, 0.0, 32.831]], "elements": ["Al", "Al", "Al", "Al", "Al", "Al", "Al", "Al", "Al", "Al", "Al", "Al", "Ti", "Ti", "Ti", "Ti", "Ti", "Ti", "Ti", "Ti", "Ti", "Ti", "Ti", "Ti", "C", "C", "C", "C", "C", "C", "C", "C", "C", "C", "C", "C", "Ti", "Ti", "Ti", "Ti", "Ti", "Ti", "Ti", "Ti", "Ti", "Ti", "Ti", "Ti", "Al", "Al", "Al", "Al", "Al", "Al", "Al", "Al", "Al", "Al", "Al", "Al", "Ti", "Ti", "Ti", "Ti", "Ti", "Ti", "Ti", "Ti", "Ti", "Ti", "Ti", "Ti", "C", "C", "C", "C", "C", "C", "C", "C", "C", "C", "C", "C", "Ti", "Ti", "Ti", "Ti", "Ti", "Ti", "Ti", "Ti", "Ti", "Ti", "Ti", "Ti", "In", "In", "In", "In", "In", "In", "In", "In", "In", "In", "In", "In", "In", "In", "In", "In", "In", "In", "In", "In", "In", "In", "In", "In", "In", "In", "In", "In", "In", "In", "In", "In", "In", "In", "In", "In", "In", "In", "In", "In"], "positions_angstrom": [[6.098, -8.803, 5.5], [7.623, -6.162, 5.5], [4.574, -6.162, 5.5], [1.524, -6.162, 5.5], [6.098, -3.521, 5.5], [3.049, -3.521, 5.5], [-0.0, -3.521, 5.5], [10.673, -11.444, 5.5], [1.524, -0.88, 5.5], [12.197, -8.803, 5.5], [9.148, -8.803, 5.5], [10.673, -6.162, 5.5], [7.623, -9.683, 7.73], [9.148, -7.042, 7.73], [6.098, -7.042, 7.73], [3.049, -7.042, 7.73], [7.623, -4.402, 7.73], [4.574, -4.402, 7.73], [1.524, -4.402, 7.73], [-1.525, -4.402, 7.73], [3.049, -1.761, 7.73], [-0.001, -1.761, 7.73], [10.672, -9.683, 7.73], [12.197, -7.042, 7.73], [9.148, -10.564, 8.892], [10.673, -7.923, 8.892], [7.623, -7.923, 8.892], [4.574, -7.923, 8.892], [9.148, -5.282, 8.892], [6.098, -5.282, 8.892], [3.049, -5.282, 8.892], [-0.0, -5.282, 8.892], [4.574, -2.641, 8.892], [1.524, -2.641, 8.892], [12.197, -10.564, 8.892], [13.722, -7.923, 8.892], [6.099, -8.803, 10.03], [7.624, -6.162, 10.03], [4.574, -6.162, 10.03], [1.525, -6.162, 10.03], [6.099, -3.521, 10.03], [3.049, -3.521, 10.03], [0.0, -3.521, 10.03], [10.673, -11.444, 10.03], [1.525, -0.88, 10.03], [12.198, -8.803, 10.03], [9.148, -8.803, 10.03], [10.673, -6.162, 10.03], [7.617, -9.681, 12.303], [9.143, -7.039, 12.303], [6.083, -7.034, 12.314], [3.042, -7.037, 12.326], [7.609, -4.393, 12.314], [4.566, -4.397, 12.326], [1.528, -4.405, 12.327], [-1.52, -4.406, 12.315], [3.054, -1.762, 12.327], [0.009, -1.764, 12.314], [10.672, -9.687, 12.302], [12.197, -7.039, 12.302], [6.094, -8.802, 14.579], [7.624, -6.159, 14.578], [4.563, -6.156, 14.606], [1.523, -6.159, 14.623], [3.041, -8.797, 14.607], [3.048, -3.521, 14.622], [-0.0, -3.526, 14.598], [10.671, -11.445, 14.568], [-1.522, -6.16, 14.597], [12.196, -8.803, 14.567], [9.145, -8.805, 14.563], [7.619, -11.44, 14.565], [9.143, -10.564, 15.729], [10.663, -7.922, 15.703], [7.633, -7.928, 15.714], [4.574, -7.928, 15.762], [9.156, -5.282, 15.725], [6.103, -5.281, 15.759], [3.044, -5.277, 15.792], [-0.012, -5.275, 15.778], [4.571, -2.637, 15.788], [1.515, -2.637, 15.774], [12.186, -10.558, 15.729], [13.71, -7.915, 15.734], [7.63, -9.68, 16.858], [9.153, -7.044, 16.859], [6.11, -7.049, 16.841], [3.057, -7.042, 16.91], [7.636, -4.414, 16.865], [4.583, -4.401, 16.909], [1.504, -4.394, 16.912], [-1.555, -4.383, 16.874], [3.034, -1.752, 16.902], [-0.018, -1.747, 16.85], [10.666, -9.679, 16.838], [12.178, -7.048, 16.837], [10.175, -11.202, 19.278], [7.765, -13.33, 19.269], [11.964, -13.946, 19.26], [10.319, -16.466, 19.269], [15.226, -14.094, 19.317], [13.702, -16.723, 19.306], [16.966, -16.793, 19.3], [15.464, -19.445, 19.251], [6.132, -10.517, 19.283], [18.237, -21.043, 19.222], [9.987, -9.338, 21.878], [7.059, -11.09, 22.011], [12.748, -10.841, 22.073], [9.716, -12.7, 21.857], [15.532, -12.427, 21.928], [12.522, -14.209, 22.085], [18.259, -14.07, 22.097], [15.256, -15.817, 21.923], [20.999, -15.59, 22.071], [18.066, -17.434, 21.966], [9.008, -10.803, 24.536], [6.111, -12.652, 24.536], [11.752, -12.388, 24.536], [8.855, -14.236, 24.536], [14.497, -13.972, 24.536], [11.6, -15.821, 24.536], [17.241, -15.557, 24.536], [14.344, -17.406, 24.536], [19.986, -17.141, 24.536], [17.089, -18.99, 24.536], [10.987, -10.544, 27.235], [8.09, -12.393, 27.235], [13.732, -12.129, 27.235], [10.835, -13.977, 27.235], [16.476, -13.713, 27.235], [13.579, -15.562, 27.235], [19.221, -15.298, 27.235], [16.324, -17.146, 27.235], [8.243, -8.96, 27.235], [19.068, -18.731, 27.235]]}, "work_of_adhesion_is_capped": "The calculated work to part is larger than the metal's own work of cohesion, so the work of adhesion is the latter. The work to part is the interface's, and a margin of under about 0.1 J/m² doesn't settle which would break first.", "notes_on_the_results": {"warnings": ["The first layer's atoms have moved sideways against one another by 1.0 Å in rms, so that layer has turned or rearranged under the rest of the film, and the results are for that structure. In PET-MAD this placing takes 2.87 J/m² to part, against a median of 2.86 for all 16.", "By PET-MAD's energies of known phases, these two would react, by 0.04 eV an atom. This is their contact before any new phase has grown."]}, "run_times": ["search of a film's placings with PET-MAD (136 atoms): 109 s on 16 vCPUs (AMD EPYC).", "r²SCAN+rVV10 relaxation of a slab, 5 runs (40 to 136 atoms): 38 to 827 s each on 16 vCPUs (AMD EPYC, Intel Xeon)."]}